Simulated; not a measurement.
{"formula": "Ca5Rh2Ag2", "space_group": "Cmce", "property": "orbital make-up of the electronic states", "method": {"name": "r²SCAN, with Löwdin's projections of the states", "program": "our DFT code", "known_error": "In our tests on 61 crystals, our DFT code and VASP agreed within 0.05 eV on a centre and 1 point on a share nine times in ten, but another choice of orbitals often changes a share by 10 to 60% of itself, and typically moves a centre by 0.1 eV, or by 0.3 for an early metal's d and 0.7 for a metal's p."}, "notes": ["Our DFT code projects the states on free atoms' orbitals, made orthogonal by Löwdin's method, and our own script averages over energy, so counts and shares are approximate.", "A shell's centre is the mean energy of the middle 80% of its filled states, over all its element's atoms, and its marks are the means around their 10% and 90% points. Its count includes its share of the bonds, so a formally empty shell has one too.", "Energies are from the Fermi level, and states are counted down to −12 eV. A shell may have gaps between its marks, so its centre is a mean and needn't be a level. Weight in a distant band can pull a mark far out, and the centre too.", "Densities of states are of both spins, and are converged to about 5%, except beside narrow peaks and in dips. Those at the Fermi level are averaged over about 0.1 eV, so beside a steep edge they take in its tail.", "The rest of the states lies in shells that aren't named, such as most elements' outer s, or in no orbital, as between the atoms. Most metals' empty p shells aren't projected on, so their neighbours' counts and shares take in part of that weight.", "The empty d shell of Ca is projected on for the shares, and not for the counts.", "The d shell of Ca is wide enough to take in part of the neighbours' states, so its weight at the Fermi level can be too high."], "values": {"filled_shells": {"Rh 4d": {"electrons_per_atom": 9.0, "centre_eV": -1.7, "lower_mark_eV": -2.6, "upper_mark_eV": -0.8}, "Ag 4d": {"electrons_per_atom": 9.9, "centre_eV": -5.05, "lower_mark_eV": -5.2, "upper_mark_eV": -4.9}}, "states_at_the_fermi_level_per_eV_per_atom": 0.47, "mean_states_per_eV_per_atom_in_ranges_from_the_fermi_level": {"−1.5 to 0 eV": 0.81, "−0.3 to 0 eV": 0.47, "0 to 0.3 eV": 0.48, "0 to 1.5 eV": 0.56}, "shares_at_the_fermi_level_percent": {"Ca 3d": 36, "Rh 4d": 26, "the rest": 37}, "states_at_the_fermi_level_per_eV_per_atom_of_its_element": {"Ca 3d": 0.31, "Rh 4d": 0.55, "Ag 4d": 0.01}}, "structure": {"cell": {"a": 15.667, "b": 7.663, "c": 7.63}, "sites": [["Ca", "4a", 0, 0, 0], ["Ca", "16g", 0.126, 0.1745, 0.328], ["Rh", "8f", 0, 0.121, 0.6196], ["Ag", "8d", 0.2134, 0, 0]], "relaxed_in": "r²SCAN", "starting_structure": "a calculated one from the Alexandria database"}, "ground_state": {"method": "r²SCAN", "program": "our DFT code", "energy_above_hull_meV_per_atom": 60, "magnetic_order": "none"}, "notes_on_the_results": {"notes": ["Within 1.5 eV of the Fermi level the density of states, per eV and atom and averaged over about 0.1 eV, is highest (1.98) at the lower end of that range. Within 1.5 eV of the Fermi level it is lowest (0.37) at −1.20 eV."]}, "run_times": {"this_property": ["Our DFT code, r²SCAN single point with density of states, 2 runs (18 atoms, 5×5×5 k-mesh, 900-point k-mesh for the density of states): 51 s to 1.8 min each on 16 vCPUs (AMD EPYC).", "Of these, the runs added for the analysis of the shells (methods run: r²SCAN) used 14 vCPU-minutes.", "Of these, the runs added for the analysis of the Fermi level (methods run: r²SCAN) used 29 vCPU-minutes.", "A calculation may also rest on runs that weren't added for it."]}}